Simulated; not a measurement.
{"formula": "SeO2", "space_group": "P2_12_12_1", "property": "phonon spectrum", "method": {"name": "harmonic phonons by finite displacements in r²SCAN+rVV10", "program": "The DFT code for the forces and phonopy 4.13 for the dynamical matrices, with our own scripts for the force constants, their interpolation and the sums", "known_error": "In our tests of r²SCAN on insulators without moments, the highest optical frequency at Γ, without any longitudinal shift, was typically 1.3% from the measured one (91 crystals) and the entropy at 298 K 1.2% (62), with nine in ten within about 6 and 4%, but one soft polar mode was 30% too low. Those tests had phonopy's usual interpolation, and not this one, which hasn't been tested against measurement. It's least sure for the softest sound waves, which it can make too stiff or too soft, and so for the displacements, above all in layers, chains or molecules."}, "notes": ["The force constants are from frozen waves at 8 distinct wavevectors, on a superlattice that is at least 8 Å across. One further wave was calculated apart, and the interpolation doesn't use it.", "The LO–TO splitting is from Born charges and ε∞ found by perturbation theory with r²SCAN.", "The optical frequencies at Γ are without the shift of the longitudinal modes.", "The sums over the modes are given whether or not the crystal survives to each temperature, and leave out anharmonicity and thermal expansion.", "An instability between the calculated wavevectors could be missed, as could a weak one to a uniform strain.", "The Debye temperature is that of a Debye spectrum with the same mean frequency, and can lie far from the usual one, which rests on the sound waves.", "Wavevectors q are in the reciprocal axes of the conventional cell.", "The remaining notes are on the crystal's structure and ground state.", "The gap in r²SCAN+rVV10 is typically 20 to 30% too narrow, by our tests."], "caution": "Some of these results are doubtful; see the notes after them.", "values": {"has_imaginary_modes": false, "highest_frequency_cm-1": 975, "optical_frequencies_at_gamma_cm-1": [48, 79, 112, 112, 130, 138, 143, 156, 169, 194, 201, 202, 204, 287, 289, 294, 304, 327, 340, 360, 392, 458, 461, 509, 515, 531, 570, 659, 703, 891, 912, 914, 969], "highest_longitudinal_frequency_at_gamma_cm-1": 975, "frequencies_at_zone_boundary_cm-1": {"q = (0, 0, 1/2)": [35, 35, 54, 54, 78, 78, 122, 122, 146, 146, 166, 166, 197, 197, 204, 204, 285, 285, 305, 305, 328, 328, 381, 381, 459, 459, 524, 524, 572, 572, 712, 712, 902, 902, 972, 972], "q = (0, 1/2, 0)": [42, 42, 69, 69, 78, 78, 130, 130, 137, 137, 172, 172, 191, 191, 206, 206, 281, 281, 306, 306, 330, 330, 395, 395, 463, 463, 523, 523, 561, 561, 675, 675, 914, 914, 933, 933], "q = (0, 1/2, 1/2)": [43, 43, 56, 56, 93, 93, 126, 126, 152, 152, 153, 153, 196, 196, 206, 206, 288, 288, 301, 301, 342, 342, 381, 381, 464, 464, 524, 524, 549, 549, 676, 676, 923, 923, 927, 927], "q = (1/2, 0, 1/2)": [57, 57, 81, 81, 99, 99, 112, 112, 146, 146, 153, 153, 215, 215, 216, 216, 297, 297, 307, 307, 354, 354, 379, 379, 462, 462, 481, 481, 642, 642, 680, 680, 903, 903, 931, 931], "q = (1/2, 0, 0)": [59, 59, 79, 79, 101, 101, 110, 110, 141, 141, 158, 158, 209, 209, 223, 223, 297, 297, 309, 309, 357, 357, 379, 379, 456, 456, 485, 485, 639, 639, 686, 686, 896, 896, 933, 933], "q = (1/2, 1/2, 0)": [64, 64, 86, 86, 89, 89, 114, 114, 146, 146, 156, 156, 204, 204, 221, 221, 285, 285, 306, 306, 359, 359, 386, 386, 465, 465, 483, 483, 646, 646, 663, 663, 906, 906, 926, 926], "q = (1/2, 1/2, 1/2)": [81, 81, 81, 81, 99, 99, 99, 99, 146, 146, 146, 146, 217, 217, 217, 217, 294, 294, 294, 294, 373, 373, 373, 373, 474, 474, 474, 474, 654, 654, 654, 654, 917, 917, 917, 917]}, "dispersion_cm-1": {"(ζ, 0, 0)": {"ζ = 0": [0, 0, 0, 48, 79, 112, 112, 130, 141, 143, 156, 169, 194, 201, 204, 218, 287, 289, 294, 327, 327, 351, 360, 392, 458, 478, 509, 515, 570, 659, 697, 703, 891, 912, 914, 970], "ζ = 1/4*": [34, 40, 61, 84, 97, 102, 114, 119, 138, 146, 160, 160, 200, 205, 213, 215, 288, 288, 310, 320, 345, 351, 362, 390, 456, 468, 488, 534, 572, 660, 692, 696, 893, 903, 921, 955], "ζ = 1/2": [59, 59, 79, 79, 101, 101, 110, 110, 141, 141, 158, 158, 209, 209, 223, 223, 297, 297, 309, 309, 357, 357, 379, 379, 456, 456, 485, 485, 639, 639, 686, 686, 896, 896, 933, 933]}, "(0, ζ, 0)": {"ζ = 0": [0, 0, 0, 48, 79, 112, 112, 130, 138, 143, 156, 190, 194, 201, 202, 204, 289, 291, 294, 304, 327, 340, 392, 393, 458, 461, 509, 515, 531, 594, 659, 711, 891, 914, 926, 969], "ζ = 1/4*": [26, 44, 45, 50, 76, 99, 120, 133, 135, 148, 158, 182, 192, 198, 203, 206, 282, 288, 301, 305, 327, 337, 394, 394, 460, 462, 519, 526, 529, 585, 663, 696, 902, 914, 924, 957], "ζ = 1/2": [42, 42, 69, 69, 78, 78, 130, 130, 137, 137, 172, 172, 191, 191, 206, 206, 281, 281, 306, 306, 330, 330, 395, 395, 463, 463, 523, 523, 561, 561, 675, 675, 914, 914, 933, 933]}, "(0, 0, ζ)": {"ζ = 0": [0, 0, 0, 48, 97, 112, 112, 130, 138, 145, 156, 169, 196, 201, 202, 204, 287, 289, 299, 304, 327, 340, 360, 394, 458, 461, 515, 531, 570, 574, 703, 722, 891, 912, 969, 975], "ζ = 1/4*": [19, 28, 40, 47, 79, 102, 120, 132, 133, 154, 155, 169, 196, 200, 203, 203, 286, 287, 301, 305, 327, 334, 368, 391, 458, 460, 518, 529, 570, 573, 706, 719, 895, 909, 970, 974], "ζ = 1/2": [35, 35, 54, 54, 78, 78, 122, 122, 146, 146, 166, 166, 197, 197, 204, 204, 285, 285, 305, 305, 328, 328, 381, 381, 459, 459, 524, 524, 572, 572, 712, 712, 902, 902, 972, 972]}}, "density_of_states": {"bin_width_cm-1": 50, "percent_of_modes": [2, 13, 12, 8, 9, 6, 8, 8, 0, 7, 4, 2, 3, 5, 1, 0, 0, 1, 9, 1]}, "mean_frequency_cm-1": 359, "mean_frequency_by_element_cm-1": {"Se": 236, "O": 421}, "debye_temperature_of_the_mean_frequency_K": 690, "widest_gap_cm-1": 169, "branch_groups": [{"branches": 16, "range_cm-1": [0, 223], "kinetic_energy_percent": {"Se": 52, "O": 48}}, {"branches": 8, "range_cm-1": [281, 395], "kinetic_energy_percent": {"O": 76, "Se": 24}}, {"branches": 8, "range_cm-1": [454, 722], "kinetic_energy_percent": {"O": 86, "Se": 14}}, {"branches": 4, "range_cm-1": [891, 975], "kinetic_energy_percent": {"O": 84, "Se": 16}}], "zero_point_energy_meV_per_atom": 66.9, "vibrational_free_energy_meV_per_atom": {"50 K": 66, "100 K": 64, "200 K": 52, "298 K": 32, "600 K": -64, "1000 K": -247}, "vibrational_entropy_J_per_K_mol_atoms": {"50 K": 2.5, "100 K": 7.2, "200 K": 15.9, "298 K": 22.8, "600 K": 37.6, "1000 K": 49.6}, "isochoric_heat_capacity_J_per_K_mol_atoms": {"50 K": 4.5, "100 K": 9.5, "200 K": 15.6, "298 K": 18.9, "600 K": 22.9, "1000 K": 24.1}, "isochoric_specific_heat_at_298_K_J_per_g_K": 0.512, "mean_on_site_force_constant_N_per_m": {"Se": 474, "O": 235}, "rms_displacement_along_one_axis_at_298_K_Å": {"Se": 0.103, "O": 0.131}, "rms_displacement_along_one_axis_at_0_K_Å": {"Se": 0.042, "O": 0.067}, "rms_displacement_by_axis_at_298_K_Å": {"Se": {"a": 0.109, "b": 0.104, "c": 0.095}, "O": {"a": 0.133, "b": 0.131, "c": 0.127}}}, "measured": ["Measured on SeO2 (P42/mbc): heat capacity 58 J/(mol K).", "Measured on SeO2 (tetragonal, P42/mbc): heat capacity 58.1 J/(mol K) (298.15 K).", "Measured on SeO2 (P42/mbc): heat capacity 58.23 J/(mol K), or 19.41 J/(K·mol of atoms) (298.15 K, low-temperature calorimetry).", "Measured on SeO2 (tetragonal, P42/mbc): standard entropy 67 J/(mol K).", "Measured on SeO2 (tetragonal, P42/mbc): standard entropy 66.7 J/(mol K) (298.15 K).", "Measured on SeO2 (P42/mbc): standard entropy 67 J/(mol K), or 22.3 J/(K·mol of atoms) (298 K)."], "structure": {"cell": {"a": 4.285, "b": 4.993, "c": 8.026}, "sites": [["Se", "4a", 0.1718, 0.0676, 0.4024], ["O", "4a", 0.1959, 0.1971, 0.2174], ["O", "4a", 0.2203, 0.6386, 0.0334]], "relaxed_in": "r²SCAN+rVV10", "starting_structure": "a calculated one from the Alexandria database"}, "ground_state": {"method": "r²SCAN+rVV10", "program": "dft", "energy_above_hull_meV_per_atom": 20, "magnetic_order": "none"}, "notes_on_the_results": {"notes": ["For the interpolation, each force constant, apart from the dipoles' part, which is summed by Ewald's method, is shared among its pair's periodic images, with weights that fall as the seventh power of their distance, and the shares are then adjusted to meet Born and Huang's conditions of rotational invariance and zero stress. That leaves the modes at the superlattice's own wavevectors as they were calculated.", "Calculated apart, the lowest mode is 23 cm⁻¹ at q = (1/6, 0, 0), where the interpolation gives 23.", "The zone's boundary is listed only where a wave doubles the cell. The softest mode there has 75% of its kinetic energy on Se and 25% on O, and moves the atoms mostly along a.", "The displacements are rough, since they rest on long waves that slide layers, chains or molecules past one another.", "The dispersion's lines are in the reciprocal axes of the conventional cell, and run from Γ up to the wave that doubles the primitive cell. A point with * is interpolated, which is least sure for the lowest branches, and can make a real mode imaginary, or an imaginary one real. At ζ = 0 the longitudinal modes have their shift for that direction. On a superlattice under 10 Å across, a low mode with * can be off by half or more, as one was in our test of HfVGe.", "The remaining notes are on the crystal's structure and ground state.", "The crystal lies 20 meV per atom above another structure of this formula, a measured one (COD 9008418) in space group P4_2/mbc."]}, "run_times": {"this_property": ["r²SCAN+rVV10 single point, 20 runs (12 atoms): from 13 s (90 k-points) to 20 s (64 k-points) on 4 vCPUs (AMD EPYC), summing to 6.0 min.", "r²SCAN+rVV10 single point, 72 runs: from 5 s (24 atoms, 32 k-points) to 44 s (72 atoms, 15 k-points) on 16 vCPUs, summing to 16 min.", "r²SCAN DFPT permittivity and Born charges with their ground state (12 atoms, 72 k-points, further k-points of its own for the field's response): 11 s on 16 vCPUs (AMD EPYC).", "phonopy, phonon spectrum and thermal properties from given force constants (12 atoms): 3 s on 4 vCPUs (AMD EPYC).", "phonopy, phonon spectrum and thermal properties from given force constants (12 atoms): 18 s on 1 vCPU (Intel Xeon).", "phonopy, phonon density of states from given force constants (12 atoms): 5 s on 1 vCPU (Intel Xeon).", "phonopy, phonon dispersion from given force constants (12 atoms): 1 s on 1 vCPU (Intel Xeon).", "Together these used 4.6 vCPU-hours."]}}